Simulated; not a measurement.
{"formula": "Ti2Ni2InSb", "space_group": "I-42d", "property": "Seebeck coefficient against doping and temperature", "of": {"carriers": "electrons"}, "method": {"name": "Boltzmann equation at a constant relaxation time, on HSE06's bands with spin–orbit coupling, as our own script fitted them to its levels and r²SCAN's", "program": "The DFT code and BoltzTraP2 26.3.1", "known_error": "In our tests on 16 doped crystals with gaps under 1 eV in r²SCAN, it missed 66 measured coefficients by 20 μV/K in the median, and nine in ten by under 70."}, "notes": ["BoltzTraP2 interpolated the bands from 226 k-points that symmetry leaves distinct, and misses further points near the edges by about 2 meV.", "In an intermetallic compound of a transition metal, HSE06 can make the gap far too wide.", "The undoped values hang on the gap, and the coefficient above all on the assumption that electrons and holes have the same relaxation time. At 300 K they hold only for a perfect crystal, since a real one's defects can outnumber so few carriers. At 300 K the coefficient can be tens of μV/K off, since the sums count no state over 18 kT from the Fermi level.", "Each mass is that of one parabolic band with as many electrons and the same conductivity or Seebeck coefficient. Those are of the electrons alone, and count the undoped crystal's own among them.", "The values without an axis are for grains of all orientations side by side.", "While one sign of carrier conducts, the coefficient depends on how the relaxation time changes with energy, and not on its length. The second set of values has scattering in proportion to the density of states, which in doped crystals missed measurements by more, nearly always falling short, and sometimes had the wrong sign.", "The highest power factor is sought among the dopings of 10¹⁷ to 10²¹ per cm³ that give the coefficient the carriers' own sign, and leave the Fermi level within 0.5 eV of the gap.", "Doping only moves the Fermi level in the static crystal's bands, which is crude at 10²¹ per cm³. Phonon drag and polarons are left out, and whether the crystal can be so doped or so heated isn't calculated.", "The remaining notes are on the crystal's structure and ground state.", "In an intermetallic compound, boride, carbide or silicide of a transition metal, the gap in r²SCAN can be too wide as well as too narrow."], "values": {"net_doping_per_cm3": [1e+18, 1e+19, 1e+20, 1e+21], "seebeck_coefficient_microvolt_per_K": {"300 K": [-551, -356, -174, -44], "600 K": [-417, -441, -252, -88], "900 K": [-176, -279, -295, -126]}, "seebeck_coefficient_with_scattering_by_density_of_states_microvolt_per_K": {"300 K": [-455, -266, -121, -21], "600 K": [-496, -380, -197, -49], "900 K": [-329, -344, -243, -77]}, "seebeck_coefficient_by_axis_microvolt_per_K": {"a": {"300 K": [-540, -346, -169, -48], "600 K": [-408, -438, -252, -92], "900 K": [-160, -270, -296, -129]}, "c": {"300 K": [-577, -379, -183, -38], "600 K": [-437, -445, -254, -81], "900 K": [-208, -299, -292, -119]}}, "conductivity_over_relaxation_time_1e18_per_ohm_m_s": {"300 K": [0.044, 0.44, 4.3, 37], "600 K": [0.071, 0.41, 4.0, 35], "900 K": [0.64, 0.79, 3.8, 33]}, "conductivity_over_relaxation_time_by_axis_1e18_per_ohm_m_s": {"a": {"300 K": [0.046, 0.46, 4.3, 36], "600 K": [0.071, 0.41, 4.0, 35], "900 K": [0.65, 0.79, 3.8, 33]}, "c": {"300 K": [0.04, 0.4, 4.3, 38], "600 K": [0.071, 0.42, 4.1, 35], "900 K": [0.62, 0.78, 3.8, 33]}}, "undoped_seebeck_coefficient_microvolt_per_K": {"300 K": -374, "600 K": -203, "900 K": -161}, "undoped_seebeck_coefficient_with_scattering_by_density_of_states_microvolt_per_K": {"300 K": -888, "600 K": -458, "900 K": -326}, "undoped_seebeck_coefficient_by_axis_microvolt_per_K": {"a": {"300 K": -387, "600 K": -186, "900 K": -145}, "c": {"300 K": -345, "600 K": -237, "900 K": -194}}, "undoped_conductivity_over_relaxation_time_1e18_per_ohm_m_s": {"300 K": 5.4e-05, "600 K": 0.052, "900 K": 0.63}, "undoped_conductivity_over_relaxation_time_by_axis_1e18_per_ohm_m_s": {"a": {"300 K": 5.6e-05, "600 K": 0.053, "900 K": 0.64}, "c": {"300 K": 5e-05, "600 K": 0.051, "900 K": 0.61}}, "undoped_carriers_of_each_sign_per_cm3": {"300 K": 840000000000000.0, "600 K": 8.6e+17, "900 K": 1.2e+19}, "fermi_level_above_the_conduction_band_bottom_eV": {"300 K": [-0.09, -0.03, 0.05, 0.22], "600 K": [-0.23, -0.13, 0.0, 0.21], "900 K": [-0.23, -0.2, -0.06, 0.19]}, "conductivity_mass_in_electron_masses": {"300 K": [0.64, 0.64, 0.66, 0.76], "600 K": [0.69, 0.69, 0.7, 0.8], "900 K": [0.75, 0.75, 0.76, 0.85]}, "seebeck_mass_in_electron_masses": {"300 K": [1.6, 1.6, 1.6, 1.5], "600 K": [1.6, 1.6, 1.6, 1.6], "900 K": [1.6, 1.6, 1.6, 1.6]}, "highest_power_factor_over_relaxation_time_1e10_W_per_m_K2_s": {"300 K": 14, "600 K": 33, "900 K": 54}, "doping_at_that_power_factor_per_cm3": {"300 K": 2e+20, "600 K": 4e+20, "900 K": 7e+20}, "seebeck_coefficient_at_that_power_factor_microvolt_per_K": {"300 K": -139, "600 K": -152, "900 K": -154}, "gap_of_these_bands_eV": 0.6}, "structure": {"cell": {"a": 5.901, "c": 11.818}, "sites": [["Ti", "8c", 0, 0, 0.2461], ["Ni", "8d", 0.2599, 0.25, 0.125], ["In", "4a", 0, 0, 0], ["Sb", "4b", 0, 0, 0.5]], "relaxed_in": "r²SCAN", "starting_structure": "a calculated one from the Open Quantum Materials Database"}, "ground_state": {"method": "r²SCAN", "program": "dft", "energy_above_hull_meV_per_atom": 0, "magnetic_order": "none"}, "notes_on_the_results": {"notes": ["The bands are r²SCAN's, corrected by a fit to HSE06's own levels at 35 k-points. Near the edges the fit misses a point that is left out of it by about 5 meV, on average.", "The bands have a gap of 0.60 eV, against a gap of 0.53 eV in r²SCAN with spin–orbit coupling. HSE06 was made self-consistent on a thin k-mesh, which can widen a narrow gap by about 0.05 eV.", "Within 0.3 eV of their bottom, the conduction bands have minima at Γ (one valley) and at the zone-boundary point k = (0, 0, 1) (one valley, shared by 2 bands, 0.03 eV higher). Here k is in the reciprocal axes of the conventional cell. Valleys with a barrier of under 15 meV between them count as one.", "The undoped crystal's own electrons and holes change the coefficient by 10 μV/K or more up to 10¹⁸ per cm³ at 600 K and up to 10¹⁹ at 900 K, and the second set's often at heavier doping and lower temperature too. Those values hang on the gap, and on giving electrons and holes the same relaxation time.", "The remaining notes are on the crystal's structure and ground state.", "An estimate puts this formula's other structure higher. It rests on a stored DFT result in the DFT code's r²SCAN."]}, "run_times": {"this_property": ["r²SCAN+SOC single point with band energies, 7 runs (12 atoms, 5×5×5 k-mesh): from 17 s (bands at 5 k-points) to 39 s (bands at 59 k-points) on 16 vCPUs (AMD EPYC), summing to 3.5 min.", "Gaussian-process model of a hybrid's correction to the bands, 3 runs: 2 s each on 4 vCPUs (AMD EPYC), summing to 6 s.", "HSE06+SOC single point with band energies, 2 runs (12 atoms, 16 k-points, light settings): 2.8 min (bands at 12 k-points) and 3.2 min (bands at 18 k-points) on 16 vCPUs (AMD EPYC).", "BoltzTraP2, band interpolation and Boltzmann transport (12 atoms, 26 bands, 226 irreducible k-points): 9 s on 4 vCPUs (AMD EPYC).", "BoltzTraP2, band interpolation and search for valleys (12 atoms, 26 bands, 226 irreducible k-points): 4 s on 4 vCPUs (AMD EPYC).", "Together these used 2.6 vCPU-hours."]}}